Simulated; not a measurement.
{"formula": "ZnIn2TiO6", "space_group": "R3", "property": "relaxed structure and formation energy", "method": {"name": "r²SCAN", "program": "dft", "known_error": "On oxides and halides in our tests, it missed measured formation enthalpies by 0.07 eV per atom and volumes by 1% on average. Its competing phases and elements may have used any of our builds. Put on one zero, their energies agreed within 0.13 meV per atom in nine of ten, but about one magnetic run in fifty ended in another state."}, "notes": ["The hull is built from a list of measured and predicted phases of these elements, in the same method. Most of those were relaxed by a learned potential and then loosely by DFT, which in a few left the potential's cell as it was.", "In our tests the cohesive energies of 22 transition metals missed by 0.4 eV per atom on average, and a compound carries its elements' errors in proportion.", "A label such as In1 counts that element's sites, in the structure's order.", "Our list of phases has no other structure of this formula, so none was compared.", "The gap in r²SCAN is typically 20 to 30% too narrow, by our tests."], "caution": "Some of these results are doubtful; see the notes after them.", "values": {"formation_energy_eV_per_atom": -2.208, "energy_above_hull_meV_per_atom": 49, "cohesive_energy_eV_per_atom": 5.01, "band_gap_eV": 2.92, "gap_is_direct": false, "least_direct_gap_eV": 3.16, "density_g_per_cm3": 6.3, "volume_Å3_per_atom": 11.57, "magnetic_order": "none", "dimensions_of_bonding": 3, "is_polar": true, "nearest_neighbours_Å": {"Ti–O": 1.88, "Zn–O": 1.97, "In–O": 2.11}, "neighbours": {"Zn": "6 O (3 at 1.97 and 3 at 2.42 Å) [ZnO₆ octahedron, uneven bonds, angles 74 to 108°]", "In1": "6 O (3 at 2.14 and 3 at 2.21 Å) [InO₆ octahedron, angles 74 to 105°]", "In2": "6 O (3 at 2.11 and 3 at 2.25 Å) [InO₆ octahedron, angles 78 to 107°]", "Ti": "6 O (3 at 1.88 and 3 at 2.11 Å) [TiO₆ octahedron, uneven bonds, angles 78 to 102°]", "O1": "1 Ti at 1.88 Å, 2 In at 2.14 and 2.25 Å and 1 Zn at 2.42 Å", "O2": "1 Zn at 1.97 Å, 2 In at 2.11 and 2.21 Å and 1 Ti at 2.11 Å"}, "shortest_distances_of_other_pairs_Å": {"In–Ti": 3.02, "Zn–In": 3.19, "Zn–Ti": 3.75, "In–In": 3.87}, "lowest_mixture_of_other_formulas": [{"formula": "In2O3", "space_group": "Ia-3", "share_of_atoms": 0.5, "formation_energy_eV_per_atom": -1.851, "structure_is_from": "the Materials Project"}, {"formula": "Zn2Ti3O8", "space_group": "P4_332", "share_of_atoms": 0.433, "formation_energy_eV_per_atom": -2.822, "structure_is_from": "the Materials Project"}, {"formula": "ZnO", "space_group": "P6_3mc", "share_of_atoms": 0.067, "formation_energy_eV_per_atom": -1.636, "structure_is_from": "the Materials Project"}], "energy_above_that_mixture_meV_per_atom": 49}, "structure": {"cell": {"a": 5.313, "c": 14.198}, "sites": [["Zn", "3a", 0, 0, 0], ["In", "3a", 0, 0, 0.2727], ["In", "3a", 0, 0, 0.7727], ["Ti", "3a", 0, 0, 0.4857], ["O", "9b", 0, 0.3687, 0.2114], ["O", "9b", 0.0511, 0.6822, 0.0506]], "relaxed_in": "r²SCAN", "before_relaxation": {"source": "a calculated one from the Alexandria database", "space_group": "R3", "cell": {"a": 5.397, "c": 14.817}, "sites": [["Zn", "3a", 0, 0, 0], ["In", "3a", 0, 0, 0.2457], ["In", "3a", 0, 0, 0.7504], ["Ti", "3a", 0, 0, 0.4557], ["O", "9b", 0.0106, 0.3589, 0.1749], ["O", "9b", 0.0453, 0.6697, 0.0195]]}}, "notes_on_the_results": {"notes": ["DFT reaches this structure both by itself and after a learned potential has taken the relaxation's first steps. No distortion of lower symmetry was looked for, except any that an order of spins or orbitals brings, so the crystal may be unstable against one.", "The crystal's relaxation moved far from the starting structure.", "Through its 6 O, Zn shares a face with 1 In, edges with 3 In, and corners with 3 In and 6 Ti. Through its 6 O, In1 shares a face with 1 Ti, edges with 3 Zn, and corners with 6 In (In–O–In 124 to 128°) and 3 Ti. Through its 6 O, In2 shares a face with 1 Zn, edges with 3 Ti, and corners with 3 Zn and 6 In (In–O–In 124 to 128°). Through its 6 O, Ti shares a face with 1 In, edges with 3 In, and corners with 6 Zn and 3 In.", "The formation energy is relative to hcp Zn, tetragonal In, ω-Ti (lower in r²SCAN than its usual form) and O₂ molecules.", "No moments survive from a start with parallel spins.", "The band gap is indirect, from a point near k = (0, 0, 1.07) to Γ. The least direct gap lies at a point near k = (0, 0, 0.06). Here k is in the reciprocal axes of the conventional cell."]}, "run_times": {"relaxation_and_ground_state": ["The learned potential PET-MAD, first guess at the structure, which DFT may not use (10 atoms): 13 s on 4 vCPUs (Intel Xeon).", "r²SCAN single point, 3 runs (10 atoms): from 10 s (98 k-points, spin-polarised) to 12 s (7×7×7 k-mesh) on 4 vCPUs (AMD EPYC), summing to 32 s.", "r²SCAN relaxation, 2 runs (10 atoms): 13 s (4×4×4 k-mesh, 9 steps) and 14 s (98 k-points, 7 steps) on 4 vCPUs (AMD EPYC).", "r²SCAN single point with band energies, 4 runs (10 atoms, 98 k-points): from 6 s (bands at 10 k-points) to 16 s (bands at 91 k-points) on 4 vCPUs (AMD EPYC), summing to 38 s.", "Together these used 7.3 vCPU-minutes."]}}